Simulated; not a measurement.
{"subject": "Segregation of P in place of Si to the coincidence interface of B20 CoSi(001) with N-terminated TiN(111)", "series": ["Guests in place of Si at the coincidence interface of B20 CoSi(001) with N-terminated TiN(111), in which the guest changes", "P in place of Si at the interfaces of CoSi (B20), in which the other material or the faces that meet changes"], "method": "Plane-wave PAW r²SCAN, at a cutoff of 510 eV, with no spin–orbit coupling, zero-point energy or entropy. The periodic cell has 249 sites and one guest for every 1.15 nm² of the interface, 8.8 Å from its images. Its size is fixed, and its second interface, whose atoms are held, is 13.5 Å away across the CoSi. The learned potential PET-MAD proposed forms at the interface from 81 starts. r²SCAN relaxed 9 of those forms, mostly the likeliest to be lowest. The perfect crystal, in a cell of 128 sites, was searched likewise. Throughout, the perfect crystal included, the guest replaces one Si atom. It may prefer another sort of site, which isn't compared here. A guest beside a vacancy wasn't tried, and a large one may lie lower there. Nor was it tried on the sites of the TiN or inside that, where it may lie lower. Relaxations ran to 0.015 eV/Å, looser than the program's default, on 3 k-points with a Gaussian smearing of 0.25 eV. Each energy is a single point on 24 k-points, at a smearing of 0.15 eV, with a search for lower electronic states, extrapolated to no smearing. In those the program solves a few k-points and interpolates to the rest, which isn't its default, and the search's trials take a coarser mesh. The other cells' meshes are about as dense. The other methods are such single points on r²SCAN's lowest structures, scaled to their own volume of CoSi: PBEsol (480 eV, lengths × 1.0007) and RPBE (480 eV, lengths × 1.0174). Neighbours are an element's atoms up to 1.25 times as far as its nearest. A segregation energy is a form's energy less that of the guest's lowest form in the perfect crystal, so a negative one means that the interface binds it. Whether the guest would dissolve or precipitate isn't tested.", "known_errors": "In our tests on 6 cases at interfaces, twice the area moved the lowest segregation energy by 0.04 eV on average (8% of the mean size, and at most 0.11 eV), and the change in the work of separation by 0.07 eV on average (8% of the mean size, and at most 0.18 eV). Harder searches on other potentials found a form over 0.05 eV lower, in the bulk or at the interface, in none of 20 random cases, and on the faces in 4 of 20. None of those tests had a compound wire or SiO2. ", "lab_check": "Too few measurements could be compared to pass or fail our segregation energies at interfaces. Against the only one, a loosely measured enthalpy at Al's interface with Al₂O₃, r²SCAN bound the guest too weakly, by 57% of the measured size.", "clean_interface": {"method": "r²SCAN", "surface_cells_of_wire_and_partner": [6, 15], "angle_between_their_shortest_lattice_vectors_deg": 0.0, "wire_strain_percent": 0, "partner_principal_strains_percent": [1.5, -2.4], "wire_thickness_A": 13.5, "partner_thickness_A": 8.8, "wire_atoms_in_a_full_layer": 24, "wire_atoms_added_at_the_interface": 0, "wires_outer_layers": [{"atoms": 24, "spacing_from_the_partners_first_layer_A": 2.03}], "pairs_across_the_interface": {"Co-N": {"shortest_A": 1.83, "within_2.36_A": {"pairs_per_nm2": 7.8, "mean_A": 1.98}}, "Co-Ti": {"shortest_A": 2.67, "within_3.43_A": {"pairs_per_nm2": 9.5, "mean_A": 3.05}}, "Si-N": {"shortest_A": 1.73, "within_2.18_A": {"pairs_per_nm2": 6.9, "mean_A": 1.8}}, "Si-Ti": {"shortest_A": 2.82, "within_3.25_A": {"pairs_per_nm2": 9.5, "mean_A": 3.06}}}, "work_of_separation_J_m2": 1.67, "work_of_adhesion_against_a_perfect_face_J_m2": 1.67, "work_of_parting_one_layer_within_the_wire_J_m2": 3.31, "doubts": ["Some of these results are doubtful; see the notes after them."], "found_by": "learned potentials' searches over translations and the number of the wire's formula units, with the lowest forms relaxed in r²SCAN. The orientation and termination were chosen, and the interface was kept sharp.", "notes_on_the_results": {"doubts": ["It has an electronic state 0.53 eV a cell below the one in which it was relaxed."]}}, "doubts": ["Some of these results are doubtful; see the notes after them."], "in_the_perfect_crystal": [{"form": "in place of Si", "r²SCAN": {"site_without_the_guest": {"neighbours": "7 Co at a mean 2.35 Å and 6 Si at a mean 2.71 Å", "Voronoi_volume_A3": 10.6}, "guest_to_neighbours_A": {"Co": [2.25, 2.26, 2.26, 2.26, 2.37, 2.37, 2.37], "Si": [2.75, 2.75, 2.75, 2.75, 2.75, 2.75]}, "guest_Voronoi_volume_A3": 10.3, "largest_move_of_the_host_A": 0.06, "guest_Bader_charge_e": -0.39}}], "at_the_interface": [{"form": "in place of Si, 1.8 Å from the plane", "such_places_per_nm2": 0.87, "r²SCAN": {"site_without_the_guest": {"neighbours": "6 Co at a mean 2.32 Å, 5 Si at a mean 2.69 Å and 3 N at a mean 3.18 Å", "Voronoi_volume_A3": 11.2}, "guest_to_neighbours_A": {"Co": [2.16, 2.19, 2.27, 2.29, 2.33, 2.45], "Si": [2.53, 2.73, 2.74, 2.74, 2.9], "N": [2.93, 3.27, 3.34]}, "guest_Voronoi_volume_A3": 11.0, "largest_move_of_the_host_A": 0.1, "guest_Bader_charge_e": -0.37, "segregation_energy_eV": -0.54}}, {"form": "in place of Si, 1.7 Å from the plane", "such_places_per_nm2": 0.87, "r²SCAN": {"site_without_the_guest": {"neighbours": "6 Co at a mean 2.32 Å, 5 Si at a mean 2.71 Å and 3 N at a mean 3.19 Å", "Voronoi_volume_A3": 11.3}, "guest_to_neighbours_A": {"Co": [2.14, 2.17, 2.25, 2.28, 2.31, 2.53], "Si": [2.61, 2.69, 2.73, 2.73, 2.98], "N": [2.87, 3.2, 3.55]}, "guest_Voronoi_volume_A3": 11.1, "largest_move_of_the_host_A": 0.13, "guest_Bader_charge_e": -0.29, "segregation_energy_eV": -0.54}}, {"form": "in place of Si, 1.8 Å from the plane", "such_places_per_nm2": 0.87, "r²SCAN": {"site_without_the_guest": {"neighbours": "6 Co at a mean 2.35 Å, 5 Si at a mean 2.65 Å and 3 N at a mean 3.09 Å", "Voronoi_volume_A3": 11.2}, "guest_to_neighbours_A": {"Co": [2.2, 2.22, 2.25, 2.35, 2.37, 2.43], "Si": [2.56, 2.63, 2.67, 2.76, 2.8], "N": [3.01, 3.06, 3.15]}, "guest_Voronoi_volume_A3": 11.0, "largest_move_of_the_host_A": 0.08, "guest_Bader_charge_e": -0.41, "segregation_energy_eV": -0.38}}, {"form": "in place of Si, 3.0 Å from the plane", "such_places_per_nm2": 0.87, "r²SCAN": {"site_without_the_guest": {"neighbours": "7 Co at a mean 2.36 Å and 6 Si at a mean 2.80 Å", "Voronoi_volume_A3": 10.9}, "guest_to_neighbours_A": {"Co": [2.14, 2.18, 2.18, 2.26, 2.35, 2.58, 2.59], "Si": [2.64, 2.75, 2.78, 2.78, 2.9, 3.24]}, "guest_Voronoi_volume_A3": 10.6, "largest_move_of_the_host_A": 0.12, "guest_Bader_charge_e": -0.35, "segregation_energy_eV": -0.34}}, {"form": "in place of Si, 1.8 Å from the plane", "such_places_per_nm2": 0.87, "r²SCAN": {"site_without_the_guest": {"neighbours": "6 Co at a mean 2.37 Å, 5 Si at a mean 2.66 Å and 3 N at a mean 3.10 Å", "Voronoi_volume_A3": 11.4}, "guest_to_neighbours_A": {"Co": [2.2, 2.21, 2.27, 2.34, 2.38, 2.64], "Si": [2.46, 2.69, 2.7, 2.74, 2.84], "N": [2.95, 3.08, 3.31]}, "guest_Voronoi_volume_A3": 11.2, "largest_move_of_the_host_A": 0.07, "guest_Bader_charge_e": -0.45, "segregation_energy_eV": -0.34}}, {"form": "in place of Si, 0.8 Å from the plane", "such_places_per_nm2": 0.87, "r²SCAN": {"site_without_the_guest": {"neighbours": "1 N at a mean 1.73 Å and 5 Co at a mean 2.42 Å", "Voronoi_volume_A3": 10.9}, "guest_to_neighbours_A": {"N": [1.67], "Co": [2.22, 2.23, 2.23, 2.47, 2.77]}, "guest_Voronoi_volume_A3": 10.5, "largest_move_of_the_host_A": 0.14, "guest_Bader_charge_e": 0.48, "segregation_energy_eV": -0.32}}, {"form": "in place of Si, 0.9 Å from the plane (the roomiest site)", "such_places_per_nm2": 0.87, "r²SCAN": {"site_without_the_guest": {"neighbours": "1 N at a mean 1.80 Å and 5 Co at a mean 2.46 Å", "Voronoi_volume_A3": 11.7}, "guest_to_neighbours_A": {"N": [1.71], "Co": [2.28, 2.3, 2.33, 2.52]}, "guest_Voronoi_volume_A3": 11.5, "largest_move_of_the_host_A": 0.08, "guest_Bader_charge_e": 0.43, "segregation_energy_eV": -0.23}}, {"form": "in place of Si, 0.9 Å from the plane (the tightest site)", "such_places_per_nm2": 0.87, "r²SCAN": {"site_without_the_guest": {"neighbours": "1 N at a mean 1.81 Å and 5 Co at a mean 2.34 Å", "Voronoi_volume_A3": 10.5}, "guest_to_neighbours_A": {"N": [1.78], "Co": [2.21, 2.24, 2.27, 2.35, 2.37]}, "guest_Voronoi_volume_A3": 10.1, "largest_move_of_the_host_A": 0.11, "guest_Bader_charge_e": 0.3, "segregation_energy_eV": -0.09}}], "lowest_form": {"segregation_energy_eV": {"r²SCAN": -0.54, "PBEsol": -0.43, "RPBE": -0.47}, "agreement": "The methods agree on the sign. In r²SCAN, PBEsol and RPBE the interface binds the guest. They span 0.11 eV, or 20% of the largest."}, "structure": {"about": "The lowest form at the interface, relaxed in r²SCAN, in Å, from the guest outwards. The interface is normal to z.", "cell": [[8.764, 0.0, 0.0], [-4.382, 13.147, 0.0], [0.747, -0.185, 22.295]], "atoms": "P 0.00 0.00 0.00; Co -1.98 -0.25 0.82; Co 1.99 -0.30 0.86; Co -0.91 2.08 -0.13; Co 1.32 -1.34 -1.31; Co 0.11 0.87 -2.16; Co -0.85 -2.28 -0.20; Si 1.11 2.04 1.00; Si -0.81 -1.37 -2.22; Si 2.32 0.83 -1.20; Si -2.27 0.80 -1.31; Si 1.14 -2.46 1.03; N -1.21 -0.50 2.62; N 1.75 -0.54 2.71; N 0.36 2.07 2.60; Co 1.35 3.01 -1.16; Co -3.05 -1.32 -1.29; Si -2.91 1.89 0.98; Ti 0.29 0.33 3.67; Si -0.81 3.03 -2.12; Si -2.92 -2.36 0.84; N 0.36 -2.99 2.58; Co 3.43 2.05 0.63; Co -2.14 -0.01 -3.46; Co 2.26 -0.01 -3.43; Co 0.09 -3.53 -2.24; Co 3.59 -2.25 -0.04; Si 0.03 0.03 -4.31; Si 1.40 2.21 -3.45; N -2.68 2.09 2.69; Si 3.59 -1.32 -2.10; Si 1.40 -2.17 -3.52; Si 0.00 -4.37 -0.01; Ti -1.14 -2.22 3.59; Si 2.22 -3.54 -1.32; Si -2.19 -3.60 -1.36; Si -0.05 4.44 0.04; Si 4.36 -0.24 0.92; Ti -2.61 0.32 3.63; Co -3.19 3.11 -0.94; N 3.26 2.11 2.62; Ti 1.78 -2.25 3.75; N -2.64 -3.17 2.44; Ti 3.18 0.40 3.59; Ti -1.14 2.99 3.61; Co -0.86 2.17 -4.34; Co -4.33 0.93 -2.21; Co 2.02 4.44 0.91; Co -2.03 4.44 1.02; Co -0.85 -2.24 -4.39; Ti 1.81 3.02 3.63; Co -2.09 -4.53 1.01; Co 2.43 -4.37 1.00; Si -3.00 -2.17 -3.52; Si -3.02 2.23 -3.48; N 0.28 -1.40 4.94; N 3.15 -3.25 2.56; N -1.17 1.21 4.95; N 4.63 -0.57 2.67; N 1.76 1.22 4.97; N -1.13 4.67 2.64; Co 0.08 5.25 -2.20; N 1.75 4.72 2.70; N -2.65 -1.43 4.91; Si -2.23 5.16 -1.28; Si 2.23 5.22 -1.25; Co -2.15 4.33 -3.44; Co 1.34 -1.31 -5.65; Co 1.34 -5.66 -1.26; Co 2.26 4.33 -3.41; Co 3.52 2.18 -4.35; Co 3.53 -2.22 -4.37; Co -2.13 -4.45 -3.49; Ti 0.27 -4.86 3.60; Co 2.25 -4.42 -3.48; Co 4.46 -3.49 -2.22; N 3.23 -1.43 4.96; Si 2.21 0.84 -5.66; Si -2.19 0.86 -5.67; Si -4.37 0.03 -4.31; Si 0.00 4.39 -4.32; Si 0.01 -4.39 -4.35; Si -0.81 -5.79 -2.11; Si 4.44 -4.35 0.01; N 0.29 3.80 4.95; Si -4.43 4.40 0.77; Ti -1.19 -0.55 6.16; Ti -4.11 2.96 3.76; Ti 4.61 -2.33 3.63; Si -5.21 3.03 -1.94; N -1.17 -5.73 2.46; N -1.17 -4.02 4.85; Ti 1.77 -0.52 6.16; N 1.71 -5.77 2.42; Ti 0.30 2.08 6.19; Co 1.33 3.08 -5.61; Co -3.05 -1.31 -5.64; N -4.10 1.20 4.98; Co 0.06 0.89 -6.53; N 1.76 -4.07 4.88; Ti -2.62 -4.91 3.60; Co -0.89 6.57 -0.20; N -4.06 4.60 2.54; Si -0.79 -1.36 -6.50; Ti 0.30 5.55 3.72; N -2.61 3.83 4.93; Si 1.45 -6.57 0.85; Ti 0.28 -3.16 6.10; Ti 3.25 -4.95 3.50; Ti -2.61 2.07 6.20; N 3.22 3.84 4.96; Si -2.17 -3.57 -5.71; Si 2.20 -3.56 -5.71; Ti -2.60 5.57 3.58; Si 3.60 -5.73 -2.21; Co -3.05 3.09 -5.64; Co -4.32 5.25 -2.17; Si -0.82 3.04 -6.51; Ti 3.21 2.07 6.19; Ti -2.62 -3.18 6.09; N 0.30 0.35 7.38; Co 0.07 -3.52 -6.59; Si 3.58 -1.36 -6.50; Si -4.38 4.39 -4.30; Si 4.39 -4.37 -4.35; Si 1.39 6.56 -3.52; Ti 3.21 -3.22 6.16; Ti 4.67 -0.54 6.16; N -1.19 -2.32 7.33; Ti -1.18 4.67 6.18; N -2.63 0.30 7.42; N 4.67 -4.08 4.87; N 1.78 -2.30 7.33; Co -4.32 0.91 -6.53; Co -0.86 6.53 -4.39; Ti 1.77 4.72 6.13; Si 2.20 5.21 -5.69; N 4.74 -5.96 2.54; Si -3.00 6.57 -3.51; Si -2.20 5.23 -5.72; Co -2.11 -0.01 -7.78; N -1.17 2.94 7.44; N 3.21 0.36 7.42; Co 2.27 -0.04 -7.80; N 1.74 2.97 7.39; Co 1.33 -5.71 -5.67; N -1.18 6.45 4.90; Co 5.75 -5.72 -1.28; Si 1.40 2.20 -7.80; N 1.79 6.47 4.89; Si 1.40 -2.22 -7.92; Co -5.21 6.55 0.14; Co 0.04 5.28 -6.58; Ti -1.15 -5.80 6.08; Ti 1.75 -5.78 6.06; Si 5.44 -6.55 0.97; Ti 0.31 -1.47 8.52; Si -2.99 -2.18 -7.82; Ti -5.53 5.70 3.47; Co 4.43 -3.52 -6.57; Si 0.02 0.01 -8.70; Ti -4.07 4.76 6.10; Si -3.01 2.25 -7.91; Si -0.79 -5.75 -6.56; N 0.30 -4.93 7.29; Ti -1.19 1.14 8.69; Si -5.18 3.05 -6.50; N -4.06 2.96 7.37; N 4.66 -2.30 7.36; Co -0.85 -2.18 -8.70; Ti 1.79 1.24 8.76; Co -0.86 2.13 -8.75; N -4.09 6.48 4.83; Ti -2.60 -1.50 8.65; Co -2.13 4.36 -7.85; Co -2.09 -4.42 -7.83; Co 2.27 4.36 -7.82; N 0.31 5.58 7.35; Co 2.25 -4.47 -7.83; Ti 3.13 -1.38 8.67; N 3.21 -4.93 7.31; Si 3.55 -5.76 -6.55; Co -5.23 6.53 -4.39; Co -4.32 5.28 -6.60; Ti 0.31 3.87 8.69; Ti -1.17 -4.04 8.59; N -2.63 5.59 7.31; Ti 4.68 -5.81 6.10; Ti -4.08 1.17 8.68; Co 3.51 -2.22 -8.74; Si -4.39 0.07 -8.66; Ti 1.73 -4.11 8.68; N -1.11 -0.72 9.68; Si -0.05 4.45 -8.74; Si 0.09 -4.34 -8.84; Co 5.70 -5.71 -5.67; N 1.69 -0.47 9.71; Ti -2.61 3.73 8.81; Ti 3.22 3.87 8.55; N 0.25 2.05 9.86; N 0.28 -3.18 9.56; Co 1.40 -1.28 -9.97; Si -2.20 0.84 -10.01; Si 2.24 0.83 -10.03; N -2.63 2.01 9.80; Si 1.39 6.57 -7.89; Co 1.30 3.04 -9.82; Co -3.07 -1.24 -9.82; Co -5.22 2.19 -8.74; N 3.28 2.24 9.72; N -2.66 -3.22 9.66; N 3.18 -3.15 9.63; Ti 4.70 -4.04 8.65; Si 4.32 -4.32 -8.74; Si -4.35 4.40 -8.76; N 6.13 -4.93 7.32; Ti -1.19 6.47 8.51; N -5.54 5.63 7.33; Si -2.22 -3.50 -10.02; Si -3.04 6.60 -8.09; N 1.79 4.76 9.63; N 4.67 -0.55 9.83; N -1.14 4.83 9.73; Ti 1.79 6.45 8.68; Co -3.02 3.07 -10.14; Co 0.22 0.82 -11.03; Si -1.09 -1.10 -11.04; Co -1.01 6.49 -9.08; Si -0.75 3.03 -10.86; N -1.09 -5.78 9.66; Co -0.18 -3.23 -10.91; N 1.80 -5.82 9.66; N -4.09 4.71 9.58; Ti -4.03 6.41 8.64; Si 2.14 5.17 -10.06; Si 3.63 -1.15 -10.87; Si 2.14 -3.30 -10.92; Co -4.28 1.01 -11.03; Co 1.21 -5.58 -10.64; N 4.63 -5.82 9.59; Si -2.25 5.21 -10.78; Co 0.16 5.17 -11.04; Co -5.23 6.60 -8.87; Co 4.52 -3.26 -10.90; Si -1.12 -5.50 -11.02; Si -5.53 3.01 -11.00; Co 5.65 -5.66 -9.89; Si 3.66 -5.44 -11.00; Co -4.56 5.16 -10.93"}, "notes_on_the_results": {"doubts": ["r²SCAN gives CoSi moments here that are probably that functional's error, and which have moved its values at such interfaces by up to about 30%. So the other methods are the better guide.", "In r²SCAN, at the interface, the final single point has forces of up to 0.36 eV/Å, so the form may lie somewhat lower.", "In r²SCAN and RPBE, at the interface, the cell without the guest is magnetic, which may be an artefact."]}, "run_times": ["relaxations with the learned potential PET-MAD, which propose the guest's sites, 2 runs (128 to 249 atoms): 56 to 633 s each on 16 vCPUs (AMD EPYC, Intel Xeon).", "r²SCAN relaxation, 2 runs (128 atoms): 131 to 203 s each on 8 vCPUs (AMD EPYC, Intel Xeon).", "r²SCAN single point, with a search for lower electronic states, in the DFT code, 2 runs (128 to 249 atoms): 32 to 436 s each on one H200.", "r²SCAN single point, with a search for lower electronic states, in the DFT code (128 atoms): 461 s on 16 vCPUs (AMD EPYC).", "PBEsol stresses of the perfect crystal, for its lattice, in the DFT code (8 atoms): 11 s on 16 vCPUs (AMD EPYC).", "PBEsol single point, with a search for lower electronic states, in the DFT code (128 atoms): 257 s on 16 vCPUs (AMD EPYC).", "PBEsol single point, with a search for lower electronic states, in the DFT code, 2 runs (128 to 249 atoms): 21 to 32 s each on one H200.", "RPBE stresses of the perfect crystal, for its lattice, in the DFT code (8 atoms): 11 s on 16 vCPUs (AMD EPYC).", "RPBE single point, with a search for lower electronic states, in the DFT code (128 atoms): 269 s on 16 vCPUs (Intel Xeon).", "RPBE single point, with a search for lower electronic states, in the DFT code, 2 runs (128 to 249 atoms): 24 to 195 s each on one H100.", "r²SCAN relaxation (249 atoms): 18 s on one H200.", "r²SCAN relaxation, 10 runs (249 atoms): 208 to 696 s each on 16 vCPUs (AMD EPYC, Intel Xeon).", "r²SCAN single point, with a search for lower electronic states, in the DFT code, 8 runs (249 atoms): 78 to 104 s each on one H100.", "PBEsol single point, with a search for lower electronic states, in the DFT code (249 atoms): 1,081 s on 32 vCPUs (AMD EPYC).", "RPBE single point, with a search for lower electronic states, in the DFT code (249 atoms): 2,810 s on 32 vCPUs (AMD EPYC)."]}